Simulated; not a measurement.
{"formula": "TiTa2Sn", "space_group": "P4/mmm", "property": "plasma frequency and Fermi velocity", "method": {"name": "r²SCAN", "program": "The DFT code and BoltzTraP2 26.3.1", "known_error": "In our tests on 28 metals, its plasma frequencies missed the measured ones by 13% in the median and were mostly too high, most of all in the magnets Fe and FeSn, at 1.7 and 2.6 times the measured."}, "notes": ["BoltzTraP2 interpolated the bands from 612 irreducible k-points. The sums over the Fermi surface are at 300 K, without spin–orbit coupling. The plasma frequency is Drude's, unscreened. All electrons are taken to have one mean free path λ, which isn't calculated. Correlations that make electrons heavier are left out."], "structure": {"cell": {"a": 4.001, "c": 4.563}, "sites": [["Ti", "1a", 0, 0, 0], ["Ta", "2e", 0, 0.5, 0.5], ["Sn", "1c", 0.5, 0.5, 0]], "relaxed_in": "r²SCAN", "starting_structure": "a calculated one from the Alexandria database"}, "values": {"plasma_frequency_eV": 3.77, "rms_fermi_velocity_1e5_m_per_s": 3.68, "resistivity_times_mean_free_path_1e-16_ohm_m2": 14.2, "lowest_plasma_frequency_eV": 3.6, "highest_plasma_frequency_eV": 3.85, "resistivity_times_mean_free_path_along_best_axis_1e-16_ohm_m2": 13.9, "resistivity_times_mean_free_path_along_worst_axis_1e-16_ohm_m2": 14.3}, "ground_state": {"method": "r²SCAN", "program": "dft", "energy_above_hull_meV_per_atom": 70, "magnetic_order": "none"}, "notes_on_the_results": {"notes": ["The plasma frequency is 3.85 eV in the ab plane and 3.60 along c, with a root mean square of 3.77. On their own k-mesh, these sums have 0.73 states per eV and atom at the Fermi level.", "The resistivity times λ is 14.3 × 10⁻¹⁶ Ω m² in the ab plane and 13.9 along c, with a harmonic mean of 14.2."]}, "run_times": {"this_property": ["r²SCAN single point with band energies, 5 runs (4 atoms, 588 k-points): from 9 s (bands at 100 k-points) to 16 s (bands at 320 k-points) on 4 vCPUs (Intel Xeon), summing to 64 s.", "BoltzTraP2, band interpolation and Boltzmann transport, 3 runs (4 atoms): from 3 s (3 bands, 100 irreducible k-points) to 8 s (4 bands, 612 irreducible k-points) on 4 vCPUs (AMD EPYC), summing to 15 s.", "Together these used 5.3 vCPU-minutes."]}}